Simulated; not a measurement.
{"material": "Im-3m Cr(110) on Pm-3n W(110)", "family": "joints between two conductors", "design": {"substrate": "W Pm-3n", "film": "Cr", "fit": 1}, "method": "One abrupt interface between two stoichiometric slabs in vacuum, at 0 K, with the film strained to the substrate. Indices are on the axes of each space group's standard setting. Each crystal was relaxed beforehand in r²SCAN+rVV10 in VASP. The learned potential PET-MAD ranked its faces and endings, and with D3 chose the arrangement, and but for magnetic metals and some other magnets set the film's thinning and inner displacements and each slab's far face, which DFT holds as they are. r²SCAN+rVV10 in our DFT code (PAW, 480 eV, dipole correction) relaxed up to 6 Å on each side of the interface, and the same atoms of each slab alone, for up to three pairs of endings. The values are those of the pair with the highest work of separation less the cost of its two cuts, which is the potential's less what the bare slabs gain in DFT.", "check_against_measurements": {"summary": "The works were compared with published values for 30 pairs. The 6 pairs of solid elements, whose values rest on estimated surface energies, were 0.27 J/m² off (root mean square), but the 24 of a metal on a carbide, nitride or boride, mostly measured as liquid drops and then raised by 28% (the median by which the solid metals' calculated surface energies exceed their liquids' measured surface tensions), were 1.3 J/m² too high on average, and their differences hardly beat predicting none (1.15 against 1.26 J/m²). The work functions of 41 faces, nearly all of elements, were 0.31 eV off, and 0.11 eV too low on average. Works between other compounds, and the distance, are unchecked. About a fifth of the library was added after this comparison: most of its magnets, ordered alloys and semimetals, every crystal of over 24 atoms, and those with Pr, Nd or a noble gas.", "properties": {"work of separation": {"bar": "missed, with an error in a change of 1.18 J/m², against a bar of 0.45 and 1.44 for predicting no change", "least_change_taken_as_resolved": "1.45 J/m²"}, "contact potential": {"bar": "missed, with an error in a change of 0.41 eV, against a bar of 0.30 and 0.82 for predicting no change", "least_change_taken_as_resolved": "0.45 eV"}}}, "warnings": ["r²SCAN makes chromium's moments several times too large, and its real order is a spin-density wave, so these values needn't be real chromium's.", "Chromium's calculated lattice constant is 2.3% over the measured one, so the strains aren't real chromium's.", "Nothing tests how far the two crystals would react in time, or whether this interface could be grown. Other faces, endings or oxygen contents can give very different values."], "substrate": {"formula": "W", "space_group": "Pm-3n", "lattice_lengths_A": [5.037, 5.037, 5.037], "face": "(110)", "cells_in_the_ending": 1, "outer_planes_before_relaxing": "W₂, W₂ at 0.9 Å, W₂ at 1.8 Å, W₂ at 2.7 Å", "bare_work_function_eV": 4.72}, "film": {"formula": "Cr", "space_group": "Im-3m", "lattice_lengths_A": [2.951, 2.951, 2.951], "face": "(110)", "cells_in_the_ending": 1, "outer_planes_before_relaxing": "Cr₂, Cr₂ at 2.1 Å", "space_group_note": "The group is that without the spins. The cell was relaxed in a magnetic order of lower symmetry.", "note": "The lattice lengths are the unstrained crystal's, and the bare levels the strained film's.", "bare_work_function_eV": 4.89}, "fit": "3 cells of Cr(110) on 1 of W(110), with [1-11] along [001], in 35.9 Å² and 68 atoms; the film is strained by −1.5% and −1.5% in the plane and +1.6% along its normal", "values": {"work_of_separation_J_per_m2": 4.91, "shortest_distance_across_A": 2.46, "contact_potential_eV": 0.16}, "standard_errors": {}, "definitions": {"work_of_separation_J_per_m2": "The energy to part the interface into two relaxed slabs, with the film still strained.", "shortest_distance_across_A": "The shortest distance between an atom of the substrate and one of the film.", "contact_potential_eV": "The film's work function less the substrate's, on the bare faces that join."}, "search": ["the learned potential PET-MAD, with D3's dispersion, relaxed 32 placings of 2 pairs of endings, and has a work of separation of 5.58 J/m² for this one", "W ends, before relaxing and in one cell of its face, in W₂, W₂ at 0.9 Å, W₂ at 1.8 Å, W₂ at 2.7 Å", "Cr ends, before relaxing and in one cell of its face, in Cr₂, Cr₂ at 2.1 Å", "the potential has no spin, and was given V in place of Cr", "in the search, magnetic Cr kept its bulk's structure throughout"], "other_endings": ["in the same DFT with W ending in W, W₂ at 0.9 Å, W₂ at 1.8 Å, W₂ at 2.7 Å (the cut goes through a plane of W₂, and leaves it partly filled, with W), which ranks 0.57 J/m² behind: contact potential +0.76 eV and work of separation 4.53 J/m², with a bare work function of 4.13 eV for W and Cr–W nearest across (its joined cell's furthest atom, of Cr, moved 1.17 Å)"], "bonding": "shortest distance across 2.46 Å (Cr–W, the film's atom first); contacts within 1.17 times their covalent radii and 0.7 Å of both atoms' shortest: Cr–W 36.2 per nm² at 2.46–3.50 Å", "magnetism": ["bulk Cr is antiferromagnetic, with 2.7 µB on Cr, which came lowest from 3 collinear starts in VASP's r²SCAN before it was relaxed, by 293 meV for each magnetic atom; longer and non-collinear orders weren't tried, and the real crystal's may differ", "in our DFT code's spheres, which differ from VASP's, its magnetic atoms nearest the interface have 2.2 to 2.8 µB on Cr, against 2.9 µB on Cr at the bare face; inside the slab they have 2.4 µB on Cr", "Cr's cells are counted as magnetic ones, and its slab's moments needn't cancel", "with spins started as in the bulk, the joined cell has 0.0 µB, and its parts 0.0"], "moments_of_the_structures_atoms_bohr_magnetons": [0.0, 0.0, -0.0, 0.0, 0.0, -0.0, -0.0, 0.0, 0.0, 0.0, -0.0, 0.0, -0.0, 0.0, -0.0, 0.0, 0.0, -0.0, 0.0, -0.0, -0.0, 0.0, -0.01, 0.01, -0.0, 0.0, 0.03, -0.03, -0.03, 0.02, -0.09, 0.1, 2.93, -2.93, 2.46, -2.46, 2.4, -2.41, 2.36, -2.37, 2.32, -2.33, 2.19, -2.37, 2.93, -2.93, 2.46, -2.46, 2.41, -2.41, 2.38, -2.38, 2.36, -2.36, 2.76, -2.76, 2.93, -2.93, 2.46, -2.46, 2.41, -2.4, 2.37, -2.36, 2.32, -2.32, 2.37, -2.18], "structure": {"cell_A": [[5.037, 0.0, 0.0], [0.0, 7.123, 0.0], [0.0, 0.0, 40.32]], "symbols": "W W W W W W W W W W W W W W W W W W W W W W W W W W W W W W W W Cr Cr Cr Cr Cr Cr Cr Cr Cr Cr Cr Cr Cr Cr Cr Cr Cr Cr Cr Cr Cr Cr Cr Cr Cr Cr Cr Cr Cr Cr Cr Cr Cr Cr Cr Cr", "substrate_atoms": 32, "positions_from_the_learned_potential_A": [[1.27, 1.78, 7.4], [3.79, 1.78, 7.4], [2.52, 4.52, 8.08], [0.0, 6.16, 8.09], [0.0, 3.6, 8.87], [2.52, 7.08, 8.87], [2.52, 2.71, 9.86], [0.0, 0.85, 9.86], [1.26, 5.34, 10.73], [3.78, 5.34, 10.73], [2.52, 0.88, 11.61], [5.04, 2.68, 11.61], [0.0, 0.0, 12.5], [2.52, 3.56, 12.5], [2.52, 6.23, 13.39], [0.0, 4.45, 13.39], [1.26, 1.78, 14.28], [3.78, 1.78, 14.28], [2.52, 4.45, 15.17], [0.0, 6.23, 15.17], [0.01, 3.56, 16.06], [2.53, 0.01, 16.05], [2.54, 2.71, 17.0], [0.02, 0.87, 16.98], [1.26, 5.35, 17.83], [3.79, 5.36, 17.79], [2.52, 0.86, 18.68], [0.04, 2.71, 18.68], [5.0, 0.29, 19.86], [2.58, 3.29, 19.84], [2.49, 5.92, 20.2], [0.05, 4.78, 20.19], [0.03, 5.34, 32.92], [4.22, 0.59, 32.92], [3.39, 6.53, 30.8], [0.87, 6.53, 30.8], [0.03, 5.34, 28.68], [4.22, 0.59, 28.68], [3.39, 6.53, 26.56], [0.87, 6.53, 26.56], [0.03, 5.34, 24.44], [4.22, 0.59, 24.44], [3.39, 6.53, 22.33], [0.87, 6.53, 22.33], [1.71, 0.59, 32.92], [0.87, 2.97, 32.92], [0.03, 1.78, 30.8], [2.55, 1.78, 30.8], [1.71, 0.59, 28.68], [0.87, 2.97, 28.68], [0.03, 1.78, 26.56], [2.55, 1.78, 26.56], [1.71, 0.59, 24.44], [0.87, 2.97, 24.44], [0.03, 1.78, 22.33], [2.55, 1.78, 22.33], [3.39, 2.97, 32.92], [2.55, 5.34, 32.92], [1.71, 4.15, 30.8], [4.22, 4.15, 30.8], [3.39, 2.97, 28.68], [2.55, 5.34, 28.68], [1.71, 4.15, 26.56], [4.22, 4.15, 26.56], [3.39, 2.97, 24.44], [2.55, 5.34, 24.44], [1.71, 4.15, 22.33], [4.22, 4.15, 22.33]], "relaxed_positions_A": [[1.27, 1.78, 7.4], [3.79, 1.78, 7.4], [2.52, 4.52, 8.08], [0.0, 6.16, 8.09], [0.0, 3.6, 8.87], [2.52, 7.08, 8.87], [2.52, 2.71, 9.86], [0.0, 0.85, 9.86], [1.26, 5.34, 10.73], [3.78, 5.34, 10.73], [2.52, 0.88, 11.61], [5.04, 2.68, 11.61], [0.0, 0.0, 12.5], [2.52, 3.56, 12.5], [2.52, 6.23, 13.39], [0.0, 4.45, 13.39], [1.26, 1.78, 14.28], [3.78, 1.78, 14.28], [2.52, 4.45, 15.17], [0.0, 6.23, 15.17], [0.0, 3.56, 16.07], [2.52, 0.01, 16.07], [2.52, 2.69, 17.0], [0.0, 0.87, 17.0], [1.26, 5.34, 17.84], [3.78, 5.34, 17.82], [2.51, 0.88, 18.73], [0.02, 2.69, 18.73], [5.01, 0.2, 19.84], [2.56, 3.37, 19.84], [2.5, 5.96, 20.28], [0.04, 4.73, 20.28], [0.03, 5.34, 32.88], [4.22, 0.59, 32.88], [3.38, 6.53, 30.76], [0.87, 6.53, 30.76], [0.03, 5.34, 28.64], [4.22, 0.59, 28.64], [3.38, 6.54, 26.55], [0.86, 6.54, 26.55], [0.04, 5.34, 24.5], [4.23, 0.61, 24.43], [3.48, 6.53, 22.47], [0.87, 6.51, 22.41], [1.7, 0.59, 32.88], [0.87, 2.97, 32.88], [0.03, 1.78, 30.76], [2.54, 1.78, 30.76], [1.7, 0.59, 28.64], [0.87, 2.97, 28.64], [0.03, 1.78, 26.54], [2.54, 1.78, 26.54], [1.71, 0.61, 24.42], [0.86, 2.96, 24.42], [0.03, 1.86, 22.13], [2.55, 1.7, 22.13], [3.38, 2.97, 32.88], [2.54, 5.34, 32.88], [1.7, 4.16, 30.76], [4.22, 4.16, 30.76], [3.38, 2.97, 28.64], [2.54, 5.34, 28.64], [1.7, 4.15, 26.55], [4.22, 4.15, 26.55], [3.37, 2.95, 24.44], [2.53, 5.35, 24.5], [1.7, 4.17, 22.41], [4.12, 4.16, 22.48]], "largest_force_eV_per_A": 0.048}, "run_times": ["structure search with the learned potential PET-MAD and D3 (68 atoms): 147 s on 16 vCPUs (AMD EPYC).", "r²SCAN+rVV10 relaxation of a slab in our DFT code, 6 runs (32 to 68 atoms): 35 to 1,475 s each on 16 vCPUs (AMD EPYC).", "r²SCAN+rVV10 single point of a slab in our DFT code, 2 runs (68 atoms): 181 to 241 s each on 60 vCPUs (AMD EPYC, Intel Xeon).", "r²SCAN+rVV10 single point of a slab in our DFT code, 3 runs (32 to 36 atoms): 31 to 36 s each on 16 vCPUs (AMD EPYC)."]}